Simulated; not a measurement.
{"formula": "C11H12AgBrN2", "space_group": "P-1", "property": "band gap under pressure", "method": {"name": "r²SCAN+rVV10, from cells of slightly less and more volume with the shape and atoms relaxed, at 0 K", "program": "dft", "known_error": "In our tests of r²SCAN on nine mostly stiff crystals without moments, the gap's dE/d ln V was on average 1.0 eV from the measured one and its dE/dP 7 meV per GPa, though a soft crystal's error per GPa can be many times that."}, "notes": ["Its molecules, chains or layers are only weakly bound to one another, so the modulus, and any slope per GPa, is rough.", "The remaining notes are on the crystal's structure and ground state.", "r²SCAN+rVV10 puts Cu's and Ag's filled d levels too high, so such a compound's gap is typically 0.6 to 1.1 eV too narrow, and can close."], "structure": {"cell": {"a": 6.232, "b": 8.533, "c": 11.716, "alpha": 68.21, "beta": 85.33, "gamma": 69.84}, "sites": [["Ag", "1a", 0, 0, 0], ["Ag", "1d", 0.5, 0, 0], ["C", "2i", 0.0364, 0.2814, 0.5315], ["C", "2i", 0.099, 0.7971, 0.6565], ["C", "2i", 0.1306, 0.1354, 0.3839], ["C", "2i", 0.1313, 0.7513, 0.9816], ["C", "2i", 0.1458, 0.5728, 0.2034], ["C", "2i", 0.1732, 0.843, 0.7555], ["C", "2i", 0.1927, 0.6507, 0.5085], ["C", "2i", 0.1976, 0.1744, 0.4778], ["C", "2i", 0.26, 0.6904, 0.6017], ["C", "2i", 0.2623, 0.4511, 0.0342], ["C", "2i", 0.2656, 0.5254, 0.9099], ["N", "2i", 0.181, 0.5909, 0.0757], ["N", "2i", 0.1838, 0.7086, 0.8797], ["H", "2i", -0.0353, 0.6354, 0.2149], ["H", "2i", 0.0539, 0.97, 0.7578], ["H", "2i", 0.091, 0.31, 0.6048], ["H", "2i", 0.1996, 0.431, 0.2608], ["H", "2i", 0.2554, 0.0496, 0.343], ["H", "2i", 0.2452, 0.6387, 0.2296], ["H", "2i", 0.3077, 0.3124, 0.0951], ["H", "2i", 0.3178, 0.4628, 0.8426], ["H", "2i", 0.3189, 0.5683, 0.4661], ["H", "2i", 0.342, 0.8574, 0.7383], ["H", "2i", 0.3758, 0.1211, 0.5104], ["H", "2i", 0.4396, 0.6399, 0.6313], ["Br", "2i", 0.4877, 0.1572, 0.7745]], "relaxed_in": "r²SCAN+rVV10", "starting_structure": "a measured one from the Crystallography Open Database"}, "values": {"gap_slope_with_pressure_meV_per_GPa": -148, "gap_slope_with_log_volume_eV": 1.94, "least_direct_gap_slope_with_log_volume_eV": 1.93, "hydrostatic_bulk_modulus_GPa": 13.1}, "ground_state": {"method": "r²SCAN+rVV10", "program": "dft", "energy_above_hull_meV_per_atom": 204, "band_gap_eV": 2.99, "magnetic_order": "none"}, "notes_on_the_results": {"notes": ["With 2% less and more volume (steps of 0.02 in ln V), and the shape and atoms relaxed, the pressure changes by +0.29 and −0.24 GPa, which is a bulk modulus of 13.1 GPa. Each 1% of volume changes a by 0.44%, b by 0.25% and c by 0.20%, and the angles too.", "The r²SCAN+rVV10 gap changes by −39 meV when squeezed and by +39 meV when stretched, so dE/d ln V is 1.94 eV and dE/dP is −148.0 meV per GPa.", "The least direct gap changes by −39 meV when squeezed and by +38 meV when stretched, so its dE/d ln V is 1.93 eV and its dE/dP is −146.9 meV per GPa.", "The remaining notes are on the crystal's structure and ground state.", "Its volume ends 6% smaller than in the measured structure from which it began. The calculation leaves out thermal and zero-point expansion."]}, "run_times": {"this_property": ["r²SCAN+rVV10 relaxation in a fixed cell, 11 runs (54 atoms, 90 k-points): from 31 s (1 step) to 3.8 min (10 steps) on 16 vCPUs, summing to 19 min.", "r²SCAN+rVV10 single point with band energies, 3 runs (54 atoms, 24 k-points): from 14 s (bands at 43 k-points) to 28 s (bands at 41 k-points) on 16 vCPUs (Intel Xeon), summing to 59 s.", "Together these used 5.4 vCPU-hours."]}}